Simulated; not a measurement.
{"formula": "ZrMo2O8", "space_group": "C2/m", "property": "core-level binding energy in X-ray photoemission", "of": {"line": "Zr 3d5/2"}, "method": {"name": "HSE06 without the valence electrons' spin–orbit coupling, with a core electron taken out of one atom in a supercell of 66 atoms, and the valence electrons relaxed (ΔSCF)", "program": "dft", "known_error": "In our tests without moments, this calculation in HSE06 put 15 measured lines of elements past Ti too low by 0.4 to 2.8 eV, so only differences between one element's crystals should be set against measurements."}, "notes": ["The hole leaves the supercell charged. The DFT code adds 0.49 eV for its periodic images, with the electrons' permittivity of 3.7 to 4.5 that it gives in r²SCAN.", "Counted from the valence band's top, an energy tells as much of that top as of the atom's charge, and a spectrum that is counted from the Fermi level would lie higher.", "The energies are the calculation's own, with no measured line to set their scale. In the supercell, the DFT code's search for a lower state of the electrons was off. Satellites, vibrations and surfaces are left out.", "The remaining notes are on the crystal's structure and ground state.", "In a wide-gap oxide of Ti, V, Nb, Ta, Mo or W, the gap in r²SCAN+rVV10 is typically 0 to 15% below the measured edge of absorption, by our tests."], "caution": "The crystal's structure or ground state is in some doubt; see the notes after the results.", "values": {"binding_energy_from_the_valence_band_top_eV": 178.09, "counted_from": "the valence band's top"}, "structure": {"cell": {"a": 9.713, "b": 6.024, "c": 5.384, "beta": 94.35}, "sites": [["Zr", "2a", 0, 0, 0], ["Mo", "4i", 0.3452, 0, 0.3171], ["O", "4i", 0.1612, 0, 0.2839], ["O", "4i", 0.3882, 0, 0.6324], ["O", "8j", 0.107, 0.2446, 0.8243]], "relaxed_in": "r²SCAN+rVV10", "starting_structure": "a calculated one from the Materials Project"}, "ground_state": {"method": "r²SCAN+rVV10", "program": "dft", "energy_above_hull_meV_per_atom": 26, "magnetic_order": "none"}, "notes_on_the_results": {"notes": ["The same calculation in plain r²SCAN gives 179.90 eV. Part of that difference is the core's own, and alike in all of the element's crystals.", "The remaining notes are on the crystal's structure and ground state.", "The crystal's relaxation moved far from the starting structure.", "The crystal lies 26 meV per atom above another structure of this formula, a measured one (COD 1540280) in space group C2/c."]}, "run_times": {"this_property": ["HSE06 single point (11 atoms, 36 k-points): 16 s on 16 vCPUs (AMD EPYC).", "r²SCAN DFPT permittivity and Born charges with their ground state (11 atoms, 72 k-points, 288-point k-mesh for the field's response in a reduced basis): 72 s on 16 vCPUs (AMD EPYC).", "pydefect, image-charge correction: 1 s on 4 vCPUs (Intel Xeon).", "HSE06 ΔSCF core-level binding energy from a ground state and a spin-polarised core-hole run (66 atoms, 6 k-points): 7.3 min on 32 vCPUs (AMD EPYC).", "r²SCAN+rVV10 single point (11 atoms, 36 k-points): 5 s on 4 vCPUs (AMD EPYC).", "r²SCAN single point (11 atoms, 36 k-points): 2 s on 4 vCPUs (AMD EPYC).", "r²SCAN ΔSCF core-level binding energy from a ground state and a spin-polarised core-hole run (66 atoms, 6 k-points): 27 s on 16 vCPUs (AMD EPYC).", "Together these used 4.4 vCPU-hours."]}}